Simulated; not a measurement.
{"property": "core-level binding energies and their shifts (XPS)", "surface": "bare α-Al₂O₃(0001)", "species": "BH3 (borane), adsorbed whole. Its B is bonded to 1 O of the surface; 1 of its H is bonded to 1 Al of the surface.", "structure_from": "r²SCAN+rVV10 in our DFT code relaxed it, after a search with a learned potential. It's the lowest structure found in which the adsorbate stays whole, and its reactions, which may lead lower, weren't searched for. In that functional it lies at -1.96 eV from the clean slab and the free adsorbate.", "series": ["Core levels after adsorption of compounds of B on bare α-Al₂O₃(0001), changing the ligands", "Core levels after adsorption of the compounds MH3 on bare α-Al₂O₃(0001), changing the central atom M", "Core levels after adsorption of BH3 on bare oxides, changing the oxide", "Core levels after adsorption of BH3 on α-Al₂O₃(0001), changing how the surface is ended"], "slab": "The slab was cut from the bulk crystal, with 4 Al–O₃–Al layers, of which the lowest is held. Its back is bare and relaxed. Here its cell has 56 Al, 84 O, B and 3 H in all, on 1.37 nm², which makes 0.73 of the added species per nm².", "definition": "A binding energy is the energy that takes one electron out of that atom's core shell, with the other electrons relaxed and the nuclei held, as in the main line of an X-ray photoelectron spectrum (XPS). It counts from the clean face's vacuum level, with the substrate's own lines held where they are on the clean face, as spectra are aligned in practice. A measured spectrum counts from the sample's Fermi level, and so lies several eV lower, so it's the distances between the lines here, the substrate's included, that compare with one. A shift is this line less the other, so that a positive one is a higher binding energy. Its initial-state part is the change in the depth of the shell's Kohn–Sham level without a hole, and its final-state part is the rest, which is negative where the hole is better screened. Satellites, multiplets and vibrations are left out.", "method": "Plane-wave PAW DFT in VASP 6.6.1, in r²SCAN, HSE06 and PBEsol, all on that one structure, with a cutoff of 450 eV, real-space projectors, Gaussian smearing of 0.05 eV, the Γ point, and the Coulomb kernel cut off across the vacuum. The PAW files are Al_GW, O, B and H. Each energy is the difference of two self-consistent total energies, with and without the hole (ΔSCF). The hole is spherical and has no spin, and the rest of the core is frozen. The runs have no spin. The electron leaves the slab. Our own classical correction turns the thin slab, with a hole in every cell, into a thick solid with one hole. It treats the hole as a charge in a layered dielectric (after Komsa and Pasquarello, Phys. Rev. Lett. 110, 095505, 2013), whose permittivity is the slab's own answer to a field in r²SCAN. With a hole the bands' fillings are held, with few or no empty bands, so VASP's warnings of too few bands and of their order are expected. The energy is minimised until a step gains under 3 meV, or for at most 16 steps (twice, if those still gain over 30), in PBEsol from the ground state's orbitals, and then in each other functional from the last one's. That aims at the state which grows out of the ground state, though where the hole pulls an empty level down, electrons can drift into it. Charges are Bader's, from critic2, and count the hole's own. They're only a rough guide to a shift, since a hole makes its atom's basin swell, and the border between two atoms of one element moves easily. So a species' gain of Bader electrons overstates what the hole draws from the slab, most of all where its atom is bonded to the surface. A bond here is a distance within about 0.4 Å of the sum of two covalent radii.", "scale": "The calculation gives only differences, so each functional is made to match one measured line of each element, which no shift depends on: B 1s at 199.98 eV in BCl3 gas (as given by Beach, 1985); O 1s at 539.9 eV in H2O gas (as given by Ozaki et al., 2016); Al 2p3/2 at 72.7 eV from the Fermi level in aluminium (as given by Preobrajenski et al., 2021), with HSE06 made to match r²SCAN on AlCl3 gas instead. ", "known_errors": "Our lab check was on OH, water and small molecules on oxides, half of them on TiO₂. r²SCAN missed 14 measured shifts between two lines of one element in one sample by 0.30 eV on average, or 11% of their mean size (HSE06 by 0.31 eV and PBEsol by 0.29 eV), and by 1.1 at most, and had the right sign in 14 of the 14 of 0.2 eV or more. It missed 4 distances between lines of unlike elements by 0.34 eV on average, or 0.16% (HSE06 by 0.26 eV and PBEsol by 0.53 eV), and by 0.5 at most. That met our own marks. It had no case like this one, with such a species on this sort of substrate, so these values' errors may be larger. The scale of Al is set in a metallic crystal, and carries over to other materials less well. On such scales r²SCAN's binding energies of gases were off from measurements by -0.1 to +0.1 eV for Sn, -1.2 to -0.3 eV for Ti, -1.1 to -0.3 eV for Cr, +0.3 to +0.4 eV for Fe and +0.2 to +0.9 eV for Co (at most 0.3%), and no other element was tested. A distance between such a line and another element's has that error too, and shifts between like compounds should be surer. On the molecules by which we chose the PAW files, r²SCAN's shifts differed on average from those of all-electron PySCF, whose whole core relaxes, by 0.10 eV for B (3%; 5 molecules; 0.12 eV in the final-state part alone), 0.03 eV for O (2%; 8 molecules; 0.05 eV in the final-state part alone) and 0.15 eV for Al (6%; 6 molecules; 0.09 eV in the final-state part alone). In tests on a few insulators and semiconductors, a line moved by 0.03 eV on average and 0.16 at most with the holes twice as far apart, at the same coverage (21 holes, in PBEsol); by 0.03 eV on average and 0.10 at most with a thicker slab (9 holes, in PBEsol); by 0.01 eV on average and 0.08 at most with a finer k-mesh (15 holes, in PBEsol); by 0.03 eV on average and 0.13 at most with a cutoff of 600 eV and exact projectors (9 holes, in r²SCAN). Between our thin slabs of one compound, the distance of the substrate's own lines from each other varies by up to about 0.4 eV (0.7 in SrTiO₃). No shift of a surface species from a free molecule was checked against measurements, and such a one also has the error of the face's vacuum level. The lines are for this coverage, and include the field of the species in the other cells. In three PBEsol tests outside metals, a quarter of the coverage moved a line by 0.14 to 0.37 eV, or 14 to 27% of the species' change to the vacuum level. A line also depends on its structure: bonds 0.02 Å shorter moved one molecule's Hf 4f by 0.22 eV.", "substrate": {"about": "Its own lines are of a hole on one atom near the clean slab's middle, which is only 3 Å under its outermost atoms, moved by their initial-state shifts to the mean of that element's atoms there.", "binding_energy_eV": {"Al 2p3/2": {"r²SCAN": 78.69, "HSE06": 78.57, "PBEsol": 78.47}, "O 1s": {"r²SCAN": 535.34, "HSE06": 535.24, "PBEsol": 535.46}}, "electronic_permittivity_in_the_slab's_middle_in_r²SCAN": 3.2, "change_of_the_vacuum_level_from_the_clean_face's_in_r²SCAN_eV": 0.2}, "lines": [{"line": "B 1s", "atom": "B1", "which_is": "B in BH3, bonded to 3 H, and to O of the surface", "atoms_like_it_with_itself": 1, "bond_lengths_ang": {"H": [1.19, 1.2, 1.32], "surface O": [1.56]}, "height_over_the_clean_face's_outermost_heavy_atom_ang": 1.5, "binding_energy_eV": {"r²SCAN": 194.75, "HSE06": 194.59, "PBEsol": 194.9}, "shifts": [{"from": "free BH3's B bonded to 3 H", "eV": {"r²SCAN": -3.09, "HSE06": -3.1, "PBEsol": -3.28}, "initial-state_part_in_r²SCAN_eV": -0.71, "final-state_part_in_r²SCAN_eV": -2.38}], "in_r²SCAN": {"bader_charge_without_and_with_the_hole_e": [1.9, 0.31], "species'_gain_of_bader_electrons_with_the_hole": 0.46, "correction_for_the_hole's_images_already_included_eV": 2.36}}, {"line": "O 1s", "atom": "O2", "which_is": "surface O bonded to 3 Al, and to B of the species", "atoms_like_it_with_itself": 1, "bond_lengths_ang": {"Al": [1.79, 1.87, 2.02], "species B": [1.56]}, "height_over_the_clean_face's_outermost_heavy_atom_ang": 0.0, "binding_energy_eV": {"r²SCAN": 536.87, "HSE06": 536.79, "PBEsol": 536.96}, "shifts": [{"from": "the substrate's own line", "eV": {"r²SCAN": 1.53, "HSE06": 1.55, "PBEsol": 1.5}, "initial-state_part_in_r²SCAN_eV": 1.14, "final-state_part_in_r²SCAN_eV": 0.39}], "in_r²SCAN": {"bader_charge_without_and_with_the_hole_e": [-1.66, -0.96], "correction_for_the_hole's_images_already_included_eV": 2.2}}, {"line": "Al 2p3/2", "atom": "Al3", "which_is": "surface Al bonded to 3 O and H", "atoms_like_it_with_itself": 1, "bond_lengths_ang": {"O": [1.69, 1.7, 1.79], "H": [1.72]}, "height_over_the_clean_face's_outermost_heavy_atom_ang": 0.3, "binding_energy_eV": {"r²SCAN": 78.96, "HSE06": 78.9, "PBEsol": 78.83}, "shifts": [{"from": "the substrate's own line", "eV": {"r²SCAN": 0.27, "HSE06": 0.33, "PBEsol": 0.36}, "initial-state_part_in_r²SCAN_eV": -0.08, "final-state_part_in_r²SCAN_eV": 0.35}], "in_r²SCAN": {"bader_charge_without_and_with_the_hole_e": [2.45, 2.86], "correction_for_the_hole's_images_already_included_eV": 2.2}}], "agreement_of_the_functionals": {"shifts_whose_sign_they_agree_on": 3, "shifts_whose_sign_they_disagree_on": 0, "their_mean_span": "0.11 eV, or 7% of the shifts' mean size"}, "clean_face's_top_atoms'_binding_energies_in_r²SCAN_eV": ["Al bonded to 3 O, 0.0 Å deep: 79.04", "O bonded to 3 Al, 0.1 Å deep: 535.48", "Al bonded to 6 O, 1.0 Å deep: 78.19", "Al bonded to 6 O, 1.3 Å deep: 78.65"], "structure": {"about": "In Å, with z along the outward normal. The atoms with lines are numbered, and the rest of the species and the slab's nearest atoms follow.", "cell_ang": [[12.576, 0.0, 0.0], [-6.288, 10.891, 0.0], [0.0, 0.0, 19.0]], "atoms": ["B1 0.00 0.00 0.00", "O2 -0.12 0.09 -1.56", "Al3 -1.76 0.71 -1.19", "H 0.81 0.77 0.44", "H 0.01 -1.12 0.41", "H -1.16 0.48 0.40", "O -1.96 2.32 -1.67", "O -2.96 -0.38 -1.67", "Al 1.02 1.20 -2.54", "Al 0.12 -1.44 -2.85", "O -1.05 -2.34 -1.68", "O 1.51 -1.94 -1.69", "O 1.28 -0.27 -3.79", "O 0.62 2.71 -1.66", "O -0.38 1.65 -3.78", "O 2.53 0.76 -1.67", "O -1.45 -0.96 -3.80", "Al -3.47 2.74 -2.53", "O -4.59 1.63 -1.65", "Al -2.57 -1.91 -2.53", "O -3.21 1.30 -3.82", "Al 2.82 -0.89 -1.50", "Al -4.36 0.15 -2.81", "Al -0.79 3.25 -2.80", "Al -1.69 0.67 -4.67", "Al -0.78 -4.00 -1.50"]}, "run_times": ["the ground state of a slab in VASP, in PBEsol and then r²SCAN and then HSE06, with its answer to a field (144 atoms): 1,827 s on 16 vCPUs (AMD EPYC).", "a core hole of a slab in VASP, in PBEsol and then r²SCAN and then HSE06, 3 runs (144 atoms): 742 to 1,026 s each on 16 vCPUs (AMD EPYC, Intel Xeon)."]}